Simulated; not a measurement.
{"formula": "Na4ZnAs2", "space_group": "R-3m", "property": "refractive index and optical absorption", "method": {"name": "r²SCAN+rVV10 by independent particles, moved to HSE06's gap, without excitons, local fields, phonons or spin–orbit coupling", "program": "dft", "known_error": "In our tests on 54 crystals with direct gaps over 1.2 eV, it missed the refractive index measured below the gap by 3% on average, while Abbe numbers were about a quarter too high, and absorption near the edge was often only half the measured."}, "notes": ["The onsets share the error of HSE06's gap. In our tests on 150 semiconductors to which it gave 1 to 4 eV, HSE06 missed the measured gap by 0.3 eV on average, and was up to about 1 eV too narrow in ionic ones."], "caution": "Some of these results are doubtful; see the notes after them.", "structure": {"cell": {"a": 5.051, "c": 25.02}, "sites": [["Na", "6c", 0, 0, 0.2086], ["Na", "6c", 0, 0, 0.3957], ["Zn", "3a", 0, 0, 0], ["As", "6c", 0, 0, 0.0909]], "relaxed_in": "r²SCAN+rVV10", "starting_structure": "a calculated one, made by putting other elements into a structure from the Materials Project or the Crystallography Open Database and relaxing it with the learned potential PET-OMat"}, "values": {"refractive_index_at_long_wavelengths": 2.46, "electronic_permittivity": 6.04, "refractive_index_at_589_nm": 2.92, "refractive_index_at_589_nm_by_polarisation": {"across c": 2.58, "along c": 3.5}, "birefringence_at_long_wavelengths": 0.584, "birefringence_at_589_nm": 0.915, "abbe_number": null, "onset_of_direct_absorption_at_1_per_μm_eV": 1.86, "onset_above_band_gap_eV": 0.65, "onset_of_direct_absorption_at_10_per_μm_eV": 2.65, "direct_absorption_at_589_nm_per_μm": 2.9, "efficiency_of_an_ideal_solar_cell_0.5_μm_thick_by_direct_absorption_percent": 16.9}, "ground_state": {"method": "r²SCAN+rVV10", "program": "dft", "energy_above_hull_meV_per_atom": 14, "magnetic_order": "none"}, "notes_on_the_results": {"notes": ["Every transition is moved up by 0.23 eV, which makes the least direct gap 1.38 eV, as in HSE06. The band gap in HSE06 is 1.21 eV, and without phonons nothing is absorbed between the two.", "The transition across r²SCAN+rVV10's least direct gap, at Γ, is forbidden or nearly so: its Kane energy 2|p|²/m is under 0.01 eV. The first transition at that point whose mean Kane energy is 1 eV or more lies 0.47 eV higher.", "Direct absorption that is under 1 per μm, but can still matter in a thick piece, begins at the least direct gap of 1.38 eV.", "Some polarisation reaches 1 per μm at 1.83 eV, and at 2.26 eV all of them do, a spread of 0.42 eV. By axis, it is first reached at 1.83 eV across c and 2.26 eV along c.", "Up to 8 eV, the mean ε₂, smoothed by 0.1 eV, has peaks of 10 at 3.2 eV, 8.1 at 4.1 eV and 7.4 at 4.9 eV.", "Light of 589 nm lies above the direct gap, so the index there is the real part of a complex one, which we haven't tested and which can change fast with the wavelength. The mean index rises by 0.3370 from 656 to 486 nm, for an Abbe number of 5.7, which doesn't count, since the crystal absorbs at or near those wavelengths.", "Sunlight (AM1.5G) offers 39.5 mA/cm² above the band gap of 1.21 eV, of which a film 500 nm thick on a mirror, with no reflection at its front, absorbs 20.4 by direct transitions. With only the radiative loss of a perfect absorber with that gap, a film's efficiency would be 16.9%.", "Spin–orbit coupling, which is left out, narrows the band gap by 0.08 eV, and may move the onsets by as much.", "The remaining notes are on the crystal's structure and ground state.", "At its size, the gap in r²SCAN+rVV10 is typically 20 to 40% too narrow, by our tests, and can be under half the real one."]}, "run_times": {"this_property": ["HSE06 single point with band energies (7 atoms, 108 k-points, bands at 2 k-points): 15 s on 16 vCPUs (Intel Xeon).", "r²SCAN+rVV10 single point with independent-particle optics (7 atoms, 196 k-points, 73 bands, k·p interpolation between the k-points): 43 s on 4 vCPUs (Intel Xeon).", "r²SCAN+rVV10 single point with independent-particle optics (7 atoms, 196 k-points, 1 k-point for the optics, 12 empty bands): 21 s on 4 vCPUs (Intel Xeon).", "Together these used 8.3 vCPU-minutes."]}}